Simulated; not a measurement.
{"formula": "Ba3CrS5", "space_group": "P6_3/mcm", "property": "magnetic moments under pressure", "method": {"name": "r²SCAN, from cells of slightly less and more volume with the shape and atoms relaxed, at 0 K", "program": "dft", "known_error": "In our tests of r²SCAN on three strongly magnetic metals, the net moment's fall with pressure was within 12% of the measured one in two of them, but three times too small in YFe₂, and in 29 crystals whose d ln m/d ln V was 1 or more, another meta-GGA found no magnetic order in half, and typically differed by a factor of two in the rest."}, "notes": ["The remaining notes are on the crystal's structure and ground state.", "Without a U, r²SCAN can turn an insulating sulfide or selenide with moments into a metal, as r²SCAN did GaV₄S₈ in our tests, though most such metals had no gap in HSE06 either.", "r²SCAN can give a metal moments that are too large, or that the real one lacks, and can choose the wrong order."], "structure": {"cell": {"a": 9.222, "c": 6.099}, "sites": [["Ba", "6g", 0.3813, 0, 0.25], ["Cr", "2b", 0, 0, 0], ["S", "4d", "1/3", "2/3", 0], ["S", "6g", 0.7899, 0, 0.25]], "relaxed_in": "r²SCAN", "starting_structure": "a measured one from the Crystallography Open Database"}, "values": {"log_moment_slope_with_log_volume": 0.23, "hydrostatic_bulk_modulus_GPa": 45.6}, "ground_state": {"method": "r²SCAN", "program": "dft", "energy_above_hull_meV_per_atom": 73, "magnetic_order": "ferrimagnetic"}, "notes_on_the_results": {"notes": ["With 2% less and more volume (steps of 0.02 in ln V), and the shape and atoms relaxed, in the same magnetic order, the pressure changes by +0.95 and −0.87 GPa, which is a bulk modulus of 45.6 GPa. Each 1% of volume changes a by 0.32% and c by 0.36%.", "The integral of the spin density's size, which is 0.41 μB per atom, changes by −0.47% when squeezed and by +0.46% when stretched, so d ln m/d ln V is 0.23. The net moment doesn't change.", "The remaining notes are on the crystal's structure and ground state.", "The crystal's relaxation began in space group P6_3cm with 18 atoms in the primitive cell, and ended within 0.03 Å of the higher symmetry of space group P6_3/mcm."]}, "run_times": {"this_property": ["r²SCAN relaxation in a fixed cell, 5 runs (18 atoms, 288 k-points, spin-polarised): from 36 s (2 steps) to 96 s (4 steps) on 16 vCPUs (AMD EPYC), summing to 5.7 min."]}}